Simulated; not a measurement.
{"formula": "FrCuO2", "space_group": "Cmcm", "property": "refractive index and optical absorption", "method": {"name": "r²SCAN by independent particles, moved to HSE06's gap, without excitons, local fields, phonons or spin–orbit coupling", "program": "dft"}, "notes": ["The onsets share the error of HSE06's gap. In our one test on a compound with trivalent Cu, Ag or Au, the mixed-valent AgO, HSE06's gap was a few tenths of an eV narrower than the measured one, though it often overstates other metals' gaps between d levels.", "Coordinates of k are in the reciprocal axes of the conventional cell.", "The remaining notes are on the crystal's structure and ground state.", "Nearly all the compounds of Fr from which the hull is built are copies of like elements' compounds, so a missing competing phase is likelier than usual.", "In our tests on oxides and fluorides of Cu or Ag that is beyond divalent, the gap in r²SCAN was typically 45 to 65% narrower than HSE06's, which may itself be too wide."], "caution": "Some of these results are doubtful; see the notes after them.", "values": {"refractive_index_at_long_wavelengths": 1.89, "electronic_permittivity": 3.57, "refractive_index_at_589_nm": 1.97, "refractive_index_at_589_nm_by_polarisation": {"along a": 1.65, "along b": 1.99, "along c": 2.22}, "birefringence_at_long_wavelengths": 0.461, "birefringence_at_589_nm": 0.566, "abbe_number": 14, "onset_of_direct_absorption_at_1_per_μm_eV": 3.37, "onset_above_band_gap_eV": 0.42, "onset_of_direct_absorption_at_10_per_μm_eV": 4.23, "direct_absorption_at_589_nm_per_μm": 0, "efficiency_of_an_ideal_solar_cell_0.5_μm_thick_by_direct_absorption_percent": 1.5}, "structure": {"cell": {"a": 5.568, "b": 12.168, "c": 5.422}, "sites": [["Fr", "4c", 0, 0.1804, 0.25], ["Cu", "4c", 0, 0.4985, 0.25], ["O", "8f", 0, 0.4003, 0.5028]], "relaxed_in": "r²SCAN", "starting_structure": "a guess, made by putting other elements into another crystal's structure, with its cell estimated from like compounds, by learned potentials and a fit to DFT's volumes"}, "ground_state": {"method": "r²SCAN", "program": "dft", "energy_above_hull_meV_per_atom": 0, "magnetic_order": "none"}, "notes_on_the_results": {"notes": ["The shift to HSE06's gap, of 1.61 eV, is probably set by d or f levels. It would then be false for the other transitions, and this spectrum far from the real one.", "Every transition is moved up by 1.61 eV, which makes the least direct gap 3.22 eV, as in HSE06. The band gap in HSE06 is 2.95 eV, and without phonons nothing is absorbed between the two.", "The transition across r²SCAN's least direct gap, at a point near k = (0, 0, 0.33), is forbidden or nearly so: its Kane energy 2|p|²/m is under 0.01 eV. The first transition at that point whose mean Kane energy is 1 eV or more lies 1.27 eV higher.", "Some polarisation reaches 1 per μm at 3.35 eV, and at 3.52 eV all of them do, a spread of 0.18 eV. By axis, it is first reached at 3.37 eV along a, 3.35 eV along b and 3.52 eV along c.", "Up to 10 eV, the mean ε₂, smoothed by 0.1 eV, has peaks of 8.1 at 4.5 eV, 2.4 at 6.7 eV, 2.5 at 7.8 eV and 2.2 at 9.0 eV.", "Sunlight (AM1.5G) offers 2.1 mA/cm² above the band gap of 2.95 eV, of which a film 500 nm thick on a mirror, with no reflection at its front, absorbs 0.6 by direct transitions. With only the radiative loss of a perfect absorber with that gap, a film's efficiency would be 1.5%. That is as uncertain as the absorption near the edge.", "The shift exceeds the gap that it corrects, so the strength of the absorption near the edge is uncertain.", "If this gap lies between the filled and the empty d levels of Cu, HSE06 may overstate it, since in pyrite it sets such levels over 1 eV farther apart than GW does (Zhang and Jiang, 2021, Front. Chem. 9, 747972). The onsets would then be too high, and the index too low.", "In hindsight, the test on AgO probably shows no error of HSE06's."], "on_the_method": {"known_error": "In our test on pyrite, in which so large a shift was set by d levels, this method put the edge of absorption over 1 eV too high."}}, "run_times": {"this_property": ["HSE06 single point with band energies (8 atoms, 90 k-points, bands at 6 k-points): 24 s on 16 vCPUs (Intel Xeon).", "r²SCAN single point with independent-particle optics, 2 runs (8 atoms, 96 k-points): 11 s (1 k-point for the optics, 15 empty bands) and 1.9 min (35 empty bands, k·p interpolation between the k-points) on 4 vCPUs (AMD EPYC).", "Together these used 15 vCPU-minutes."]}}